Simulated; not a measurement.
{"formula": "K2LiRh3F12", "space_group": "R-3m", "property": "refractive index and optical absorption", "method": {"name": "r²SCAN by independent particles, moved to HSE06's gap, without excitons, local fields, phonons or spin–orbit coupling", "program": "dft"}, "notes": ["If this gap lies between the filled and the empty d levels of Rh, excitations within that shell can absorb light far below it.", "The onsets share the error of HSE06's gap. In our tests on 13 compounds of Ru, Rh or Os without moments, to which it gave under 2.3 eV, HSE06's gap was always wider than the measured one, by 0.35 eV on average.", "Coordinates of k are in the reciprocal axes of the conventional cell.", "The remaining notes are on the crystal's structure and ground state.", "In our tests on compounds of Rh, Ir, Pd, Pt or Au with oxygen or a halogen, the gap in r²SCAN was typically 30 to 50% narrower than HSE06's, which may itself be too wide."], "caution": "Some of these results are doubtful; see the notes after them.", "structure": {"cell": {"a": 7.177, "c": 17.887}, "sites": [["K", "6c", 0, 0, 0.3493], ["Li", "3a", 0, 0, 0], ["Rh", "9d", 0.5, 0, 0.5], ["F", "18h", 0.1376, 0.8624, 0.1948], ["F", "18h", 0.1366, 0.8634, 0.9408]], "relaxed_in": "r²SCAN", "starting_structure": "a calculated one from the Alexandria database"}, "values": {"refractive_index_at_long_wavelengths": 1.66, "electronic_permittivity": 2.75, "refractive_index_at_589_nm": 1.7, "refractive_index_at_589_nm_by_polarisation": {"across c": 1.72, "along c": 1.66}, "birefringence_at_long_wavelengths": 0.036, "birefringence_at_589_nm": 0.064, "abbe_number": 19, "onset_of_direct_absorption_at_1_per_μm_eV": 3.7, "onset_above_band_gap_eV": 0.1, "onset_of_direct_absorption_at_10_per_μm_eV": 3.9, "direct_absorption_at_589_nm_per_μm": 0, "efficiency_of_an_ideal_solar_cell_0.5_μm_thick_by_direct_absorption_percent": 0.6}, "ground_state": {"method": "r²SCAN", "program": "dft", "energy_above_hull_meV_per_atom": 46, "magnetic_order": "none"}, "notes_on_the_results": {"notes": ["The shift to HSE06's gap, of 1.85 eV, is probably set by d or f levels. It would then be false for the other transitions, and this spectrum far from the real one.", "Every transition is moved up by 1.85 eV, which makes the least direct gap 3.60 eV, as in HSE06. That is also its band gap.", "The transition across r²SCAN's least direct gap, at the zone-boundary point k = (0, 0, 1.5), is forbidden or nearly so: its Kane energy 2|p|²/m is under 0.01 eV. No transition at that point up to 3.0 eV higher has a mean Kane energy of 1 eV.", "Some polarisation reaches 1 per μm at 3.69 eV, and at 4.53 eV all of them do, a spread of 0.83 eV. By axis, it is first reached at 3.69 eV across c and 4.53 eV along c.", "Up to 11 eV, the mean ε₂, smoothed by 0.1 eV, has peaks of 2.7 at 4.4 eV, 3.4 at 8.0 eV, 2.5 at 8.6 eV and 2.6 at 9.5 eV.", "The shift exceeds the gap that it corrects, so the strength of the absorption near the edge is uncertain.", "Spin–orbit coupling, which is left out, narrows the band gap by 0.10 eV, and may move the onsets by as much."], "on_the_method": {"known_error": "In our test on pyrite, in which so large a shift was set by d levels, this method put the edge of absorption over 1 eV too high."}}, "run_times": {"this_property": ["HSE06 single point with band energies (18 atoms, 50 k-points, bands at 2 k-points): 48 s on 16 vCPUs (Intel Xeon).", "r²SCAN single point with independent-particle optics (18 atoms, 4×4×4 k-mesh, 150 bands, k·p interpolation between the k-points): 50 s on 4 vCPUs (Intel Xeon).", "r²SCAN single point with independent-particle optics (18 atoms, 4×4×4 k-mesh, 1 k-point for the optics, 42 empty bands): 19 s on 4 vCPUs (Intel Xeon).", "Together these used 17 vCPU-minutes."]}}